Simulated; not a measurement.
{"formula": "Na2PtF6", "space_group": "P4_2/mnm", "property": "orbital make-up of the electronic states", "method": {"name": "r²SCAN, with Löwdin's projections of the states", "program": "our DFT code", "known_error": "In our tests on 61 crystals, our DFT code and VASP agreed within 0.05 eV on a centre and 1 point on a share nine times in ten, but another choice of orbitals often changes a share by 10 to 60% of itself, and typically moves a centre by 0.1 eV, or by 0.3 for an early metal's d and 0.7 for a metal's p."}, "notes": ["Our DFT code projects the states on free atoms' orbitals, made orthogonal by Löwdin's method, and our own script averages over energy, so counts and shares are approximate.", "A shell's centre is the mean energy of the middle 80% of its filled states, over all its element's atoms, and its marks are the means around their 10% and 90% points. Its count includes its share of the bonds, so a formally empty shell has one too.", "What a shell has below the lowest energy that is counted, as in the 2s bands of N, O and F, is left out, so its count can be short.", "Energies are from the valence-band top, and states are counted down to −12 eV. A shell may have gaps between its marks, so its centre is a mean and needn't be a level. Weight in a distant band can pull a mark far out, and the centre too.", "The shares of the highest filled and the lowest empty state are means over any states that are degenerate with them. Those within 0.3 eV can differ, since a flatter band nearby can outweigh that state.", "The rest of the states lies in shells that aren't named, such as most elements' outer s, or in no orbital, as between the atoms. Most metals' empty p shells aren't projected on, so their neighbours' counts and shares take in part of that weight.", "These states are calculated without spin–orbit coupling, which would split Pt 5d.", "The remaining notes are on the crystal's structure and ground state.", "In our tests on compounds of Rh, Ir, Pd, Pt or Au with oxygen or a halogen, the gap in r²SCAN was typically 30 to 50% narrower than HSE06's, which may itself be too wide.", "With spin–orbit coupling a gap in r²SCAN is usually too narrow, so it needn't be nearer the real one than the gap without."], "values": {"filled_shells": {"Pt 5d": {"electrons_per_atom": 7.4, "centre_eV": -3.08, "lower_mark_eV": -6.3, "upper_mark_eV": -0.1}, "F 2p": {"electrons_per_atom": 5.6, "centre_eV": -3.33, "lower_mark_eV": -5.7, "upper_mark_eV": -1.5}}, "shares_within_0.3_eV_of_the_valence_band_top_percent": {"Pt 5d": 54, "F 2p": 44, "the rest": 2}, "shares_within_0.3_eV_of_the_conduction_band_bottom_percent": {"Pt 5d": 56, "F 2p": 38, "the rest": 6}, "shares_of_the_highest_filled_state_percent": {"Pt 5d": 51, "F 2p": 48, "the rest": 1}, "shares_of_the_lowest_empty_state_percent": {"Pt 5d": 57, "F 2p": 35, "the rest": 8}}, "structure": {"cell": {"a": 4.991, "c": 10.036}, "sites": [["Na", "4e", 0, 0, 0.3358], ["Pt", "2a", 0, 0, 0], ["F", "4f", 0.2756, 0.2756, 0], ["F", "8j", 0.3168, 0.3168, 0.3551]], "relaxed_in": "r²SCAN", "starting_structure": "a calculated one from the Alexandria database"}, "ground_state": {"method": "r²SCAN", "program": "our DFT code", "energy_above_hull_meV_per_atom": 0, "magnetic_order": "none"}, "run_times": {"this_property": ["Our DFT code, r²SCAN single point with density of states (18 atoms, 75 k-points, 726-point k-mesh for the density of states): 7 s on 16 vCPUs (AMD EPYC)."]}}